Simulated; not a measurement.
{"formula": "SrSnO2", "space_group": "Pmmn", "property": "refractive index and optical absorption", "method": {"name": "r²SCAN+rVV10 by independent particles, moved to HSE06's gap, without excitons, local fields, phonons or spin–orbit coupling", "program": "dft", "known_error": "In our tests on 54 crystals with direct gaps over 1.2 eV, it missed the refractive index measured below the gap by 3% on average, while Abbe numbers were about a quarter too high, and absorption near the edge was often only half the measured."}, "notes": ["Local fields would lower the index and the absorption most for light polarised perpendicular to its layers. In our tests on four layered semiconductors, that index less the one within the layers was 0.2 to 0.6 too high, so a large birefringence may be half the real one, and a small one many times too small or of the wrong sign.", "The onsets share the error of HSE06's gap. In our tests on 31 oxides and halides of Zn, Cd, Ga, In, Ge, Sn or Sb, HSE06's gap was nearly always narrower than the measured one, by 0.55 eV on average.", "Coordinates of k are in the reciprocal axes of the conventional cell.", "The remaining notes are on the crystal's structure and ground state.", "The gap in r²SCAN+rVV10 is typically 20 to 30% too narrow, by our tests."], "values": {"refractive_index_at_long_wavelengths": 2.26, "electronic_permittivity": 5.12, "refractive_index_at_589_nm": 2.09, "refractive_index_at_589_nm_by_polarisation": {"along a": 2.16, "along b": 1.99, "along c": 2.11}, "birefringence_at_long_wavelengths": 0.393, "birefringence_at_589_nm": 0.172, "abbe_number": null, "onset_of_direct_absorption_at_1_per_μm_eV": 1.89, "onset_above_band_gap_eV": 0.1, "onset_of_direct_absorption_at_10_per_μm_eV": 1.9, "direct_absorption_at_589_nm_per_μm": 31, "efficiency_of_an_ideal_solar_cell_0.5_μm_thick_by_direct_absorption_percent": 23.6}, "structure": {"origin_choice": 2, "cell": {"a": 3.695, "b": 6.104, "c": 7.275}, "sites": [["Sr", "2a", 0.25, 0.25, 0.1135], ["Sn", "2a", 0.25, 0.25, 0.6348], ["O", "4e", 0.25, 0.0142, 0.8195]], "relaxed_in": "r²SCAN+rVV10", "starting_structure": "a calculated one from the Alexandria database"}, "ground_state": {"method": "r²SCAN+rVV10", "program": "dft", "energy_above_hull_meV_per_atom": 187, "magnetic_order": "none"}, "notes_on_the_results": {"notes": ["Every transition is moved up by 0.50 eV, which makes the least direct gap 1.89 eV, as in HSE06. The band gap in HSE06 is 1.79 eV, and without phonons nothing is absorbed between the two.", "The transition across r²SCAN+rVV10's least direct gap, at a point near k = (0.44, 0.02, 0), is weak: its Kane energy 2|p|²/m is 0.67 eV, as a mean over polarisations (2.0 along a, 0.00 along b and 0.00 along c). No transition at that point up to 3.0 eV higher has a mean Kane energy of 1 eV. But absorption is strong just above that gap, so the transition across the least direct gap doesn't describe the edge.", "The polarisations' onsets lie close together: their spread, from where one reaches 1 per μm to where all do, is 0.01 eV.", "Up to 9 eV, the mean ε₂, smoothed, has peaks of 8.4 at 2.0 eV, 4.7 at 4.7 eV and 5.1 at 7.2 eV.", "Light of 589 nm lies above the direct gap, so the index there is the real part of a complex one, which we haven't tested and which can change fast with the wavelength. The mean index doesn't rise from 656 nm to 486, where it is 3.85 and 1.72, so it has no Abbe number.", "The mean indices, the absorption, its onsets and the efficiency are from n and k averaged over the three principal polarisations, whose permittivities are the eigenvalues of the complex tensor. The electronic permittivity is the mean of those eigenvalues in the static limit, and so needn't be the mean index squared. At 589 nm the three polarisations have indices of 1.99, 2.11 and 2.16, and coefficients 4πk/λ of 12, 11 and 71 per μm. Where the polarisations differ much, a real film or powder can be far from their mean, depending on its grains' size and orientation. Strong transitions at lower photon energies push at least one polarisation's ε₁ near or below zero there. Local fields and those transitions' lifetimes would move and weaken that resonance, so the values at this wavelength are only rough.", "Sunlight (AM1.5G) offers 20.0 mA/cm² above the band gap of 1.79 eV, of which a film 500 nm thick on a mirror, with no reflection at its front, absorbs 17.3 by direct transitions. With only the radiative loss of a perfect absorber with that gap, a film's efficiency would be 23.6%."]}, "run_times": {"this_property": ["HSE06 single point with band energies (8 atoms, 108 k-points, bands at 9 k-points): 25 s on 16 vCPUs (AMD EPYC).", "r²SCAN+rVV10 single point with independent-particle optics, 2 runs (8 atoms, 108 k-points): 13 s (1 k-point for the optics, 22 empty bands) and 2.1 min (42 empty bands) on 4 vCPUs (AMD EPYC).", "Together these used 16 vCPU-minutes."]}}